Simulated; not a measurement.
{"material": "amorphous SiO₂/largely crystalline HfO₂ with an oxide layer of 50% Sc and 50% Zr", "family": "dipole layers between amorphous silica and largely crystalline hafnia", "design": {"dopant": "Sc", "codopant": "Zr", "share": 50}, "added_cations_1e14_per_cm2": {"Sc": 3.63, "Zr": 3.63}, "method": "Learned potentials made this structure. NEP89 quenched the two films, and PET-MAD relaxed them, and then, with every mass set to 25 u, melted the middle of the stack at 5000 K, held it at 3200 K for 4.5 ps, cooled it to 1400 K in 9 ps and then to 100 K, and relaxed it. r²SCAN at 500 eV (PAW, Γ point, dipole correction) then relaxed it for up to 12 steps, towards 0.12 eV/Å. Atoms tagged 0 stayed where the potentials put them, and those tagged 2 moved as one body. The undoped stacks' and crystalline oxides' values were calculated beforehand in the DFT code, with the same PAW files. A threshold shift is the vacuum step of a blank, which is the same stack with a layer of HfO₂, less this stack's.", "check_against_measurements": "This method missed its check: for six elements, differences between mean shifts were 0.32 V off, where 0.25 was allowed and predicting no change gives 0.44. That supports a large change's direction, and not its size. The other quantities are unchecked. Measured with Sc alone, in other stacks: −0.05 V for a whole film of its oxide, with fixed charge taken out (Adachi et al., ECS Transactions 11(4), 157, 2007). No measured shift was compared for Zr.", "limits": "There is no silicon channel, gate metal or fixed charge, and the layer was put at the interface by hand. The potentials have no explicit long-range electrostatics. PET-MAD's energies favour large dipoles more than r²SCAN's do, so it probably exaggerates differences between layers. The slab's free faces can set its gap. The melt's height is fixed by an assumed volume for each oxide, which the added thickness mostly repeats.", "note": "This is one small glass. Its step scatters from glass to glass by 0.6 to 1.2 V, depending on the layer, so only the mean of many is a prediction. A state's shares are as the DFT code divides it among the atoms, and another division would give other shares.", "zero_of_the_shifts": "The blank only adds HfO₂ to HfO₂, which should shift nothing, yet its vacuum step lies 0.26 ± 0.05 V from that of the stack with no layer, for an unknown cause. So the zero of these shifts is unsure by about that much, and those from the blank were mostly more negative than the measured ones. This layer's mean shift is negative from the blank and positive from the stack with no layer, so the calculation doesn't show which way it moves a threshold.", "threshold_shift_of_all_cells_V": {"mean": -0.01, "standard_error": 0.059, "cells": 127, "mean_from_the_stack_with_no_layer": 0.251}, "r2SCAN": {"vacuum_step_hafnia_less_silica_eV": -2.053, "slab_gap_eV": 4.081, "highest_filled_state_shares": {"O": 0.94, "Si": 0.01, "Hf": 0.02, "Zr": 0.01, "Sc": 0.01}, "lowest_empty_state_shares": {"O": 0.38, "Si": 0.0, "Hf": 0.6, "Zr": 0.01, "Sc": 0.0}, "threshold_shift_V": 1.102, "largest_force_left_eV_per_angstrom": 0.078, "dopants": {"Sc": {"effective_coordination_number": 5.08, "oxygen_bond_angstrom": 2.085, "share_of_its_oxygens_on_Si": 0.11, "share_of_its_oxygens_on_Hf": 0.84}, "Zr": {"effective_coordination_number": 5.14, "oxygen_bond_angstrom": 2.087, "share_of_its_oxygens_on_Si": 0.25, "share_of_its_oxygens_on_Hf": 0.7}}, "Si_O_Si_bridges": 44, "oxygens_on_one_Si": 8, "O_O_bonds": 0}, "structure_from_the_learned_potentials": {"cell_angstrom": [10.5, 10.5, 29.0], "elements": "O O O O Si O O Si O O O Si O O Si O O Si O O O O O O O O O O Si O Si O Si O O Si O Si O O O O Si O Si O O Si O O Si Si Si O O Si O O O O O Si Si O Si Si O Si Si Si O O O O O O O O O O Hf Hf Hf Hf Hf O Hf O O Hf Hf O O O O O O O O Hf O O O Hf Hf O Hf O O Hf Hf O Hf O O Hf O O O O O O Hf O O Hf Hf Hf O O Hf Hf Hf O Hf O O O O O O O O O O O O O O O Zr Zr Zr O Sc O O O Sc O O Sc O O Sc Zr", "tags": "0100001010110000100011001011011001110111011010101010100011111110001101102121212122212111221212222211221212211112222121111221121121112222111112211111111111111111111111", "positions_angstrom": [[1.927, 1.31, 7.724], [6.677, 8.628, 12.49], [3.949, 4.829, 5.953], [0.362, 1.265, 5.603], [1.901, 1.433, 6.091], [4.692, 8.739, 5.468], [5.589, 6.222, 12.706], [2.369, 4.428, 6.082], [10.016, 1.895, 12.194], [0.579, 6.617, 7.526], [0.139, 6.444, 12.236], [5.588, 4.697, 12.128], [9.398, 4.539, 7.304], [5.057, 4.369, 8.153], [8.849, 8.543, 6.148], [2.846, 0.21, 5.576], [1.344, 9.683, 12.279], [0.757, 1.27, 8.84], [10.086, 7.746, 5.427], [2.122, 8.178, 5.948], [8.866, 10.116, 12.511], [6.677, 3.976, 13.086], [7.41, 8.107, 5.515], [7.438, 3.297, 8.529], [2.218, 4.941, 13.943], [5.612, 6.641, 6.762], [4.922, 8.341, 9.996], [2.459, 8.464, 10.383], [5.364, 5.053, 6.722], [9.489, 4.266, 11.378], [2.635, 3.719, 12.977], [6.166, 9.104, 7.587], [8.04, 3.655, 7.052], [1.555, 3.586, 11.776], [0.401, 5.32, 9.634], [8.971, 8.12, 9.402], [9.86, 1.13, 8.036], [9.48, 0.891, 13.351], [5.301, 2.463, 10.144], [0.397, 2.586, 9.738], [2.357, 2.89, 5.529], [7.913, 9.108, 10.166], [5.474, 7.78, 13.16], [6.804, 4.389, 6.241], [0.107, 3.071, 11.26], [1.598, 4.3, 7.538], [4.008, 0.099, 11.243], [5.981, 8.136, 6.279], [6.632, 0.532, 11.401], [1.528, 5.65, 5.328], [5.322, 0.898, 10.527], [9.491, 1.085, 6.448], [6.012, 3.699, 9.323], [8.904, 10.156, 5.997], [3.611, 9.394, 7.774], [0.962, 7.053, 6.009], [2.519, 2.278, 13.758], [10.414, 8.558, 9.998], [8.796, 6.641, 10.109], [1.213, 0.208, 9.916], [6.097, 4.749, 10.572], [7.548, 9.701, 11.654], [3.83, 8.927, 11.067], [8.875, 8.168, 7.722], [4.966, 9.235, 8.666], [0.256, 5.11, 8.042], [5.281, 7.901, 14.723], [9.964, 5.769, 10.905], [3.306, 9.262, 6.175], [1.124, 9.323, 10.712], [5.322, 0.246, 9.084], [8.444, 2.309, 6.228], [2.57, 6.522, 23.61], [2.352, 2.575, 19.676], [2.566, 1.273, 23.613], [2.547, 0.08, 20.056], [6.068, 8.962, 23.669], [9.454, 5.324, 19.943], [4.315, 1.312, 21.659], [5.687, 2.41, 16.354], [9.568, 5.151, 22.139], [4.318, 2.565, 23.243], [0.819, 7.814, 23.24], [9.11, 7.141, 16.193], [7.817, 7.815, 23.24], [4.889, 7.949, 17.568], [0.742, 6.606, 19.443], [9.814, 2.358, 16.787], [7.817, 1.315, 21.658], [0.818, 2.564, 23.241], [2.658, 4.06, 18.36], [2.569, 8.962, 23.672], [4.396, 0.362, 14.042], [0.82, 4.036, 21.852], [0.814, 1.313, 21.657], [2.568, 3.714, 23.67], [9.567, 6.519, 23.611], [7.815, 6.564, 21.656], [2.453, 10.381, 15.685], [0.877, 1.221, 19.592], [6.066, 6.521, 23.61], [9.568, 3.71, 23.664], [2.435, 7.665, 18.79], [2.57, 10.401, 22.144], [8.038, 1.55, 19.621], [6.068, 1.272, 23.613], [6.068, 5.151, 22.14], [8.276, 5.791, 17.707], [9.542, 7.898, 19.917], [7.817, 6.792, 19.493], [5.951, 4.106, 17.598], [7.818, 9.288, 21.853], [6.068, 10.401, 22.143], [9.569, 8.959, 23.664], [6.069, 3.713, 23.667], [9.375, 4.049, 17.977], [4.316, 6.562, 21.654], [9.603, 0.147, 20.077], [9.843, 2.603, 19.433], [2.591, 5.406, 20.005], [4.371, 0.145, 17.935], [4.318, 4.035, 21.853], [4.318, 7.813, 23.241], [6.312, 10.337, 16.205], [0.66, 0.07, 17.807], [7.818, 2.565, 23.241], [4.613, 0.763, 15.947], [7.281, 4.887, 14.719], [4.318, 9.286, 21.854], [4.594, 3.052, 18.686], [6.188, 9.488, 18.116], [4.142, 1.299, 19.558], [9.57, 10.4, 22.141], [0.822, 9.287, 21.854], [2.568, 5.15, 22.14], [7.818, 4.037, 21.852], [2.287, 2.628, 16.905], [7.927, 8.287, 17.734], [6.084, 5.484, 19.623], [0.786, 4.923, 18.114], [4.118, 5.405, 17.776], [9.568, 1.268, 23.613], [0.817, 6.562, 21.656], [10.123, 5.546, 15.419], [7.829, 6.751, 14.772], [2.466, 7.152, 15.582], [4.034, 8.309, 12.526], [4.121, 4.007, 12.347], [0.327, 0.675, 14.317], [7.472, 3.194, 18.679], [2.499, 0.279, 13.58], [0.934, 1.4, 16.188], [0.901, 6.445, 14.201], [8.021, 0.372, 18.02], [7.706, 1.62, 16.18], [6.101, 0.453, 19.882], [6.134, 8.097, 19.722], [7.842, 3.758, 16.267], [9.523, 9.316, 18.516], [0.088, 8.155, 15.23], [0.106, 7.704, 17.713], [4.405, 6.781, 16.011], [8.356, 1.409, 14.383], [5.67, 5.162, 15.802], [1.683, 8.534, 16.736], [4.351, 6.875, 19.331]]}, "structure_after_r2SCAN": {"cell_angstrom": [10.5, 10.5, 29.0], "elements": "O O O O Si O O Si O O O Si O O Si O O Si O O O O O O O O O O Si O Si O Si O O Si O Si O O O O Si O Si O O Si O O Si Si Si O O Si O O O O O Si Si O Si Si O Si Si Si O O O O O O O O O O Hf Hf Hf Hf Hf O Hf O O Hf Hf O O O O O O O O Hf O O O Hf Hf O Hf O O Hf Hf O Hf O O Hf O O O O O O Hf O O Hf Hf Hf O O Hf Hf Hf O Hf O O O O O O O O O O O O O O O Zr Zr Zr O Sc O O O Sc O O Sc O O Sc Zr", "tags": "0100001010110000100011001011011001110111011010101010100011111110001101102121212122212111221212222211221212211112222121111221121121112222111112211111111111111111111111", "positions_angstrom": [[1.927, 1.31, 7.724], [6.658, 8.524, 12.382], [3.949, 4.829, 5.953], [0.362, 1.265, 5.603], [1.901, 1.433, 6.091], [4.692, 8.739, 5.468], [5.556, 6.122, 12.691], [2.369, 4.428, 6.082], [9.869, 1.864, 11.995], [0.579, 6.617, 7.526], [0.055, 6.432, 12.141], [5.484, 4.639, 12.007], [9.398, 4.539, 7.304], [5.057, 4.369, 8.153], [8.849, 8.543, 6.148], [2.846, 0.21, 5.576], [1.348, 9.5, 12.203], [0.757, 1.27, 8.84], [10.086, 7.746, 5.427], [2.122, 8.178, 5.948], [8.845, 10.025, 12.402], [6.49, 3.781, 12.938], [7.41, 8.107, 5.515], [7.438, 3.297, 8.529], [2.281, 4.947, 13.91], [5.612, 6.641, 6.762], [4.932, 8.313, 9.97], [2.444, 8.424, 10.239], [5.364, 5.053, 6.722], [9.34, 4.263, 11.266], [2.563, 3.744, 12.875], [6.166, 9.104, 7.587], [8.04, 3.655, 7.052], [1.349, 3.69, 11.813], [0.367, 5.324, 9.628], [8.919, 8.113, 9.366], [9.86, 1.13, 8.036], [9.415, 0.851, 13.168], [5.309, 2.453, 10.149], [0.437, 2.619, 9.692], [2.357, 2.89, 5.529], [7.864, 9.122, 10.082], [5.454, 7.707, 13.07], [6.804, 4.389, 6.241], [-0.008, 3.098, 11.175], [1.598, 4.3, 7.538], [3.931, 0.049, 11.189], [5.981, 8.136, 6.279], [6.565, 0.475, 11.418], [1.528, 5.65, 5.328], [5.283, 0.884, 10.531], [9.491, 1.085, 6.448], [6.01, 3.684, 9.3], [8.904, 10.156, 5.997], [3.611, 9.394, 7.774], [0.962, 7.053, 6.009], [2.524, 2.255, 13.559], [10.379, 8.503, 9.937], [8.704, 6.634, 10.048], [1.158, 0.195, 9.931], [6.077, 4.779, 10.499], [7.496, 9.646, 11.584], [3.787, 8.861, 10.993], [8.875, 8.168, 7.722], [4.966, 9.235, 8.666], [0.256, 5.11, 8.042], [5.256, 7.856, 14.627], [9.86, 5.761, 10.834], [3.306, 9.262, 6.175], [1.101, 9.249, 10.626], [5.307, 0.245, 9.086], [8.444, 2.309, 6.228], [2.462, 6.328, 23.315], [2.232, 2.409, 19.355], [2.458, 1.079, 23.318], [2.439, -0.078, 19.77], [5.96, 8.768, 23.374], [9.358, 5.152, 19.666], [4.207, 1.119, 21.364], [5.617, 2.341, 16.121], [9.461, 4.957, 21.843], [4.21, 2.372, 22.948], [0.711, 7.621, 22.945], [9.018, 7.035, 15.933], [7.709, 7.621, 22.945], [4.746, 7.818, 17.334], [0.641, 6.447, 19.159], [9.783, 2.254, 16.562], [7.709, 1.121, 21.363], [0.71, 2.371, 22.946], [2.574, 3.912, 18.064], [2.461, 8.769, 23.377], [4.386, 0.293, 13.829], [0.712, 3.842, 21.557], [0.706, 1.12, 21.362], [2.46, 3.52, 23.375], [9.459, 6.325, 23.316], [7.707, 6.371, 21.361], [2.408, 10.327, 15.428], [0.766, 1.056, 19.31], [5.958, 6.328, 23.315], [9.46, 3.517, 23.369], [2.331, 7.546, 18.589], [2.462, 10.207, 21.848], [7.945, 1.392, 19.339], [5.96, 1.079, 23.318], [5.96, 4.958, 21.844], [8.197, 5.674, 17.453], [9.421, 7.741, 19.646], [7.71, 6.655, 19.217], [5.872, 4.016, 17.387], [7.71, 9.094, 21.558], [5.96, 10.208, 21.848], [9.461, 8.765, 23.369], [5.961, 3.519, 23.372], [9.289, 3.916, 17.728], [4.208, 6.369, 21.358], [9.502, -0.029, 19.793], [9.742, 2.435, 19.17], [2.492, 5.24, 19.722], [4.24, 0.005, 17.664], [4.21, 3.842, 21.558], [4.21, 7.62, 22.945], [6.206, 10.271, 15.982], [0.582, -0.075, 17.516], [7.71, 2.372, 22.946], [4.515, 0.722, 15.722], [7.199, 4.752, 14.49], [4.21, 9.092, 21.559], [4.5, 2.925, 18.447], [6.058, 9.338, 17.835], [4.028, 1.154, 19.273], [9.462, 10.207, 21.846], [0.714, 9.094, 21.559], [2.46, 4.957, 21.845], [7.71, 3.844, 21.556], [2.299, 2.508, 16.58], [7.811, 8.159, 17.465], [5.985, 5.313, 19.32], [0.704, 4.777, 17.841], [3.999, 5.282, 17.502], [9.46, 1.075, 23.318], [0.709, 6.368, 21.361], [10.095, 5.478, 15.207], [7.777, 6.607, 14.5], [2.392, 7.178, 15.377], [4.001, 8.201, 12.428], [3.973, 4.044, 12.108], [0.294, 0.659, 14.062], [7.384, 3.038, 18.413], [2.5, 0.255, 13.34], [0.883, 1.315, 15.92], [0.872, 6.432, 14.04], [7.964, 0.242, 17.734], [7.604, 1.515, 15.98], [5.998, 0.279, 19.582], [6.03, 7.935, 19.46], [7.8, 3.65, 16.033], [9.418, 9.166, 18.23], [-0.018, 8.107, 15.026], [0.033, 7.57, 17.471], [4.29, 6.637, 15.761], [8.294, 1.364, 14.193], [5.632, 5.08, 15.613], [1.607, 8.506, 16.558], [4.229, 6.729, 19.068]]}, "run_times": ["melt and quench of 2 cells with the learned potential PET-MAD, 64 runs (166 atoms): 2,042 to 5,586 s each on 4 vCPUs (AMD EPYC, Intel Xeon).", "r²SCAN relaxation, 128 runs (166 atoms): 121 to 901 s each on 16 vCPUs (AMD EPYC, Intel Xeon).", "HSE06 single point, 4 runs (166 atoms): 577 to 1,641 s each on 16 vCPUs (AMD EPYC, Intel Xeon)."]}